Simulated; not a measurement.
{"material": "amorphous SiO₂/largely crystalline HfO₂ with an oxide layer of 50% Sn and 50% Te", "family": "dipole layers between amorphous silica and largely crystalline hafnia", "design": {"dopant": "Sn", "codopant": "Te", "share": 50}, "added_cations_1e14_per_cm2": {"Sn": 3.63, "Te": 3.63}, "method": "Learned potentials made this structure. NEP89 quenched the two films, and PET-MAD relaxed them, and then, with every mass set to 25 u, melted the middle of the stack at 5000 K, held it at 3200 K for 4.5 ps, cooled it to 1400 K in 9 ps and then to 100 K, and relaxed it. r²SCAN at 500 eV (PAW, Γ point, dipole correction) then relaxed it for up to 12 steps, towards 0.12 eV/Å. Atoms tagged 0 stayed where the potentials put them, and those tagged 2 moved as one body. The undoped stacks' and crystalline oxides' values were calculated beforehand in the DFT code, with the same PAW files. A threshold shift is the vacuum step of a blank, which is the same stack with a layer of HfO₂, less this stack's.", "check_against_measurements": "This method missed its check: for six elements, differences between mean shifts were 0.32 V off, where 0.25 was allowed and predicting no change gives 0.44. That supports a large change's direction, and not its size. The other quantities are unchecked. No measured shift was compared for Sn. No measured shift was compared for Te.", "limits": "There is no silicon channel, gate metal or fixed charge, and the layer was put at the interface by hand. The potentials have no explicit long-range electrostatics. PET-MAD's energies favour large dipoles more than r²SCAN's do, so it probably exaggerates differences between layers. The slab's free faces can set its gap. The melt's height is fixed by an assumed volume for each oxide, which the added thickness mostly repeats.", "note": "This is one small glass. Its step scatters from glass to glass by 0.6 to 1.2 V, depending on the layer, so only the mean of many is a prediction. A state's shares are as the DFT code divides it among the atoms, and another division would give other shares.", "zero_of_the_shifts": "The blank only adds HfO₂ to HfO₂, which should shift nothing, yet its vacuum step lies 0.26 ± 0.05 V from that of the stack with no layer, for an unknown cause. So the zero of these shifts is unsure by about that much, and those from the blank were mostly more negative than the measured ones.", "threshold_shift_of_all_cells_V": {"mean": -0.39, "standard_error": 0.078, "cells": 126, "mean_from_the_stack_with_no_layer": -0.134}, "r2SCAN": {"vacuum_step_hafnia_less_silica_eV": -1.556, "slab_gap_eV": 3.391, "highest_filled_state_shares": {"O": 0.75, "Si": 0.01, "Hf": 0.01, "Sn": 0.03, "Te": 0.2}, "lowest_empty_state_shares": {"O": 0.47, "Si": 0.01, "Hf": 0.04, "Sn": 0.04, "Te": 0.44}, "threshold_shift_V": -0.062, "largest_force_left_eV_per_angstrom": 0.059, "dopants": {"Sn": {"effective_coordination_number": 5.26, "oxygen_bond_angstrom": 2.036, "share_of_its_oxygens_on_Si": 0.5, "share_of_its_oxygens_on_Hf": 0.45}, "Te": {"effective_coordination_number": 3.42, "oxygen_bond_angstrom": 1.926, "share_of_its_oxygens_on_Si": 0.08, "share_of_its_oxygens_on_Hf": 0.62}}, "Si_O_Si_bridges": 41, "oxygens_on_one_Si": 14, "O_O_bonds": 0}, "structure_from_the_learned_potentials": {"cell_angstrom": [10.5, 10.5, 30.0], "elements": "O O O O O O Si Si O Si Si O Si Si O O O Si O O O O O Si O Si O O O O O O Si O O Si Si Si O Si O O O O Si O O O Si O O Si Si Si O Si O O O Si O Si O O O Si O O O Si O O O Hf O Hf O O Hf O O O O O Hf Hf O O O O O O Hf O Hf O O O O Hf O O O O O O Hf Hf Hf Hf O O Hf O O O Hf Hf O O O Hf O O O Hf Hf Hf O Hf O O O Hf Hf O O Hf O O O O O Hf Sn Te Sn O Te O O Sn O O O O O Te O O O O O Te Sn O O O", "tags": "010010110101110000001111100001100101110110010101000011100010001111111111211221122212122212112112111122211112121122222122212122222121121112112111111111111111111111111111", "positions_angstrom": [[6.141, 8.973, 7.533], [0.282, 4.567, 15.699], [9.391, 1.949, 9.292], [10.166, 5.298, 6.486], [0.521, 7.572, 10.043], [6.963, 2.756, 8.645], [8.35, 3.221, 9.443], [1.123, 9.184, 13.887], [1.742, 6.793, 5.714], [3.916, 8.659, 10.644], [8.683, 5.002, 7.093], [9.062, 0.281, 11.358], [8.182, 4.264, 12.507], [2.152, 1.248, 14.372], [5.403, 3.307, 6.687], [3.148, 7.397, 7.891], [1.824, 9.548, 8.216], [3.17, 6.574, 6.487], [3.683, 3.306, 8.665], [4.172, 9.455, 9.282], [4.601, 9.307, 11.959], [9.262, 3.591, 13.603], [7.796, 8.508, 11.868], [3.886, 3.302, 10.362], [4.354, 7.109, 10.445], [0.199, 6.823, 6.237], [8.494, 9.266, 6.809], [4.538, 7.1, 5.758], [6.724, 8.22, 5.237], [2.266, 0.71, 15.933], [0.938, 4.653, 13.054], [7.877, 6.436, 6.871], [0.592, 8.653, 8.803], [2.55, 3.887, 11.151], [10.077, 9.801, 9.286], [9.054, 0.414, 9.751], [1.27, 7.76, 11.445], [7.88, 10.107, 12.236], [7.638, 0.006, 9.047], [7.232, 7.004, 12.014], [2.589, 8.515, 14.088], [3.407, 5.007, 6.738], [8.854, 4.558, 8.666], [2.136, 6.456, 11.832], [5.357, 8.448, 6.176], [6.807, 3.904, 13.257], [4.016, 9.436, 6.518], [1.193, 2.579, 14.648], [8.147, 7.855, 6.027], [7.968, 3.675, 6.407], [6.979, 1.038, 6.699], [7.304, 10.127, 7.52], [3.984, 5.303, 15.03], [5.358, 5.866, 10.099], [8.161, 10.277, 13.815], [4.506, 4.257, 7.654], [0.11, 7.644, 7.639], [5.345, 5.358, 8.567], [5.954, 6.974, 13.014], [3.329, 9.028, 7.966], [9.567, 7.525, 5.259], [6.842, 2.643, 7.035], [8.239, 3.607, 11.026], [3.042, 4.799, 16.266], [9.419, 9.67, 17.982], [0.233, 3.854, 14.225], [4.946, 4.481, 10.836], [2.368, 8.868, 11.027], [6.806, 6.406, 10.55], [2.346, 4.952, 12.345], [0.226, 9.352, 15.224], [0.397, 8.327, 12.69], [10.314, 3.557, 24.761], [5.068, 9.513, 20.345], [8.898, 7.69, 20.207], [10.312, 10.248, 23.236], [5.063, 9.13, 22.948], [6.878, 5.455, 21.025], [4.984, 5.852, 20.541], [5.062, 6.408, 22.749], [5.063, 3.878, 22.939], [6.811, 3.558, 24.758], [4.961, 0.893, 19.349], [8.562, 9.133, 22.943], [8.689, 2.114, 20.832], [6.812, 4.996, 23.229], [10.315, 6.364, 24.701], [10.31, 1.114, 24.712], [7.389, 7.127, 16.665], [1.562, 9.128, 22.944], [1.486, 8.55, 17.378], [3.23, 5.075, 21.14], [1.562, 7.656, 24.332], [3.392, 10.363, 21.161], [1.568, 3.972, 20.526], [8.563, 3.883, 22.947], [5.337, 4.502, 15.525], [8.214, 1.174, 19.141], [5.355, 0.072, 16.731], [8.478, 2.594, 17.764], [5.07, 1.157, 22.752], [8.562, 6.41, 22.746], [3.31, 8.804, 24.763], [9.963, 0.045, 20.967], [4.323, 7.684, 20.468], [1.374, 0.233, 13.403], [4.935, 2.249, 20.787], [1.562, 2.409, 24.337], [8.757, 5.756, 20.269], [5.062, 7.657, 24.335], [6.542, 8.676, 18.916], [4.338, 6.866, 15.241], [10.315, 4.994, 23.229], [3.313, 6.361, 24.705], [1.567, 6.405, 22.747], [10.311, 8.805, 24.76], [3.312, 10.242, 23.234], [0.478, 10.264, 16.989], [6.812, 6.364, 24.704], [6.813, 8.806, 24.761], [8.564, 1.162, 22.752], [1.522, 0.671, 20.545], [1.564, 3.876, 22.943], [8.218, 4.447, 16.321], [3.314, 3.555, 24.76], [3.314, 4.994, 23.23], [8.562, 7.66, 24.331], [5.064, 2.41, 24.334], [3.315, 1.113, 24.704], [4.805, 4.08, 17.585], [1.559, 1.156, 22.754], [6.875, 10.04, 21.076], [1.858, 0.629, 18.514], [6.813, 10.248, 23.236], [1.52, 3.336, 16.925], [2.841, 2.385, 20.669], [6.056, 1.566, 14.423], [8.563, 2.41, 24.338], [6.808, 2.579, 21.215], [10.411, 5.075, 21.111], [6.817, 1.115, 24.712], [1.349, 9.047, 20.116], [0.271, 2.406, 20.62], [8.564, 9.528, 19.776], [4.491, 8.13, 13.697], [9.094, 6.138, 16.464], [6.909, 3.273, 15.121], [5.243, 6.146, 18.324], [6.899, 0.042, 15.339], [3.483, 4.977, 13.529], [5.409, 9.788, 14.207], [4.947, 0.897, 12.621], [3.516, 1.718, 13.71], [6.416, 3.021, 17.304], [9.462, 5.957, 18.247], [4.302, 1.879, 10.97], [10.43, 2.082, 17.257], [2.281, 7.962, 18.972], [1.51, 4.297, 18.595], [4.933, 3.93, 19.589], [8.362, 5.898, 12.51], [8.625, 3.737, 19.443], [3.459, 2.603, 17.404], [5.763, 7.83, 17.407], [3.719, 0.61, 17.632], [3.835, 9.129, 18.502], [8.091, 1.736, 15.873], [6.631, 0.511, 11.77]]}, "structure_after_r2SCAN": {"cell_angstrom": [10.5, 10.5, 30.0], "elements": "O O O O O O Si Si O Si Si O Si Si O O O Si O O O O O Si O Si O O O O O O Si O O Si Si Si O Si O O O O Si O O O Si O O Si Si Si O Si O O O Si O Si O O O Si O O O Si O O O Hf O Hf O O Hf O O O O O Hf Hf O O O O O O Hf O Hf O O O O Hf O O O O O O Hf Hf Hf Hf O O Hf O O O Hf Hf O O O Hf O O O Hf Hf Hf O Hf O O O Hf Hf O O Hf O O O O O Hf Sn Te Sn O Te O O Sn O O O O O Te O O O O O Te Sn O O O", "tags": "010010110101110000001111100001100101110110010101000011100010001111111111211221122212122212112112111122211112121122222122212122222121121112112111111111111111111111111111", "positions_angstrom": [[6.141, 8.973, 7.533], [0.208, 4.397, 15.666], [9.391, 1.949, 9.292], [10.166, 5.298, 6.486], [0.514, 7.522, 10.001], [6.963, 2.756, 8.645], [8.349, 3.216, 9.43], [1.022, 9.037, 13.836], [1.742, 6.793, 5.714], [3.897, 8.622, 10.618], [8.683, 5.002, 7.093], [9.034, 0.23, 11.362], [8.109, 4.175, 12.502], [2.01, 1.078, 14.285], [5.403, 3.307, 6.687], [3.148, 7.397, 7.891], [1.824, 9.548, 8.216], [3.17, 6.574, 6.487], [3.683, 3.306, 8.665], [4.172, 9.455, 9.282], [4.547, 9.255, 11.95], [9.188, 3.481, 13.571], [7.774, 8.426, 11.887], [3.854, 3.256, 10.351], [4.346, 7.086, 10.426], [0.199, 6.823, 6.237], [8.494, 9.266, 6.809], [4.538, 7.1, 5.758], [6.724, 8.22, 5.237], [2.084, 0.557, 15.858], [0.842, 4.584, 13.007], [7.877, 6.436, 6.871], [0.592, 8.653, 8.803], [2.47, 3.76, 11.11], [10.077, 9.801, 9.286], [9.051, 0.409, 9.757], [1.268, 7.639, 11.401], [7.849, 10.032, 12.224], [7.638, 0.006, 9.047], [7.193, 6.927, 12.029], [2.535, 8.484, 14.056], [3.407, 5.007, 6.738], [8.854, 4.558, 8.666], [2.15, 6.34, 11.789], [5.357, 8.448, 6.176], [6.733, 3.757, 13.217], [4.016, 9.436, 6.518], [1.114, 2.45, 14.541], [8.147, 7.855, 6.027], [7.968, 3.675, 6.407], [6.979, 1.038, 6.699], [7.304, 10.127, 7.52], [3.882, 5.117, 14.982], [5.333, 5.831, 10.105], [8.099, 10.202, 13.81], [4.506, 4.257, 7.654], [0.11, 7.644, 7.639], [5.345, 5.358, 8.567], [5.891, 6.879, 12.996], [3.329, 9.028, 7.966], [9.567, 7.525, 5.259], [6.842, 2.643, 7.035], [8.197, 3.576, 11.006], [2.963, 4.588, 16.23], [9.287, 9.426, 17.916], [0.163, 3.74, 14.168], [4.859, 4.473, 10.844], [2.344, 8.78, 11.009], [6.79, 6.337, 10.56], [2.268, 4.821, 12.303], [0.098, 9.144, 15.158], [0.36, 8.132, 12.648], [10.12, 3.234, 24.684], [4.888, 9.23, 20.267], [8.694, 7.408, 20.106], [10.118, 9.924, 23.158], [4.869, 8.806, 22.871], [6.687, 5.168, 20.962], [4.799, 5.557, 20.47], [4.868, 6.084, 22.672], [4.869, 3.554, 22.862], [6.617, 3.235, 24.681], [4.781, 0.62, 19.292], [8.368, 8.809, 22.865], [8.495, 1.82, 20.773], [6.619, 4.673, 23.152], [10.121, 6.04, 24.623], [10.116, 0.791, 24.635], [7.286, 6.907, 16.63], [1.368, 8.804, 22.866], [1.342, 8.308, 17.27], [3.046, 4.769, 21.064], [1.368, 7.332, 24.255], [3.197, 10.044, 21.084], [1.38, 3.666, 20.458], [8.37, 3.559, 22.869], [5.254, 4.349, 15.472], [8.044, 0.919, 19.056], [5.208, -0.188, 16.662], [8.339, 2.365, 17.72], [4.876, 0.833, 22.674], [8.369, 6.087, 22.669], [3.116, 8.48, 24.686], [9.779, -0.274, 20.898], [4.162, 7.393, 20.363], [1.17, 0.092, 13.339], [4.75, 1.984, 20.72], [1.369, 2.085, 24.26], [8.574, 5.475, 20.235], [4.868, 7.333, 24.258], [6.379, 8.426, 18.835], [4.181, 6.693, 15.15], [10.121, 4.671, 23.152], [3.119, 6.038, 24.627], [1.373, 6.081, 22.669], [10.117, 8.482, 24.682], [3.119, 9.918, 23.157], [0.332, 10.041, 16.922], [6.618, 6.041, 24.626], [6.619, 8.482, 24.684], [8.37, 0.839, 22.674], [1.34, 0.366, 20.467], [1.371, 3.552, 22.865], [8.123, 4.26, 16.277], [3.12, 3.232, 24.682], [3.12, 4.67, 23.152], [8.368, 7.337, 24.254], [4.87, 2.087, 24.256], [3.121, 0.79, 24.627], [4.67, 3.843, 17.508], [1.365, 0.832, 22.677], [6.694, 9.759, 21.005], [1.722, 0.362, 18.438], [6.619, 9.924, 23.159], [1.4, 3.077, 16.848], [2.657, 2.084, 20.616], [5.933, 1.423, 14.41], [8.369, 2.086, 24.261], [6.623, 2.308, 21.163], [10.226, 4.77, 21.048], [6.623, 0.792, 24.634], [1.175, 8.754, 20.002], [0.081, 2.099, 20.542], [8.387, 9.248, 19.688], [4.412, 8.01, 13.662], [8.998, 5.936, 16.448], [6.822, 3.116, 15.075], [5.146, 5.888, 18.255], [6.818, -0.106, 15.304], [3.385, 4.743, 13.495], [5.414, 9.608, 14.16], [4.91, 0.792, 12.581], [3.401, 1.473, 13.644], [6.291, 2.801, 17.223], [9.349, 5.692, 18.217], [4.312, 1.85, 10.966], [10.297, 1.854, 17.205], [2.124, 7.704, 18.847], [1.372, 4.006, 18.533], [4.752, 3.651, 19.509], [8.286, 5.807, 12.564], [8.448, 3.479, 19.405], [3.339, 2.354, 17.331], [5.64, 7.563, 17.327], [3.583, 0.369, 17.55], [3.666, 8.872, 18.417], [8.007, 1.578, 15.79], [6.599, 0.426, 11.743]]}, "run_times": ["melt and quench of 2 cells with the learned potential PET-MAD, 64 runs (168 atoms): 2,907 to 5,144 s each on 4 vCPUs (AMD EPYC).", "r²SCAN relaxation, 128 runs (168 atoms): 144 to 926 s each on 16 vCPUs (AMD EPYC, Intel Xeon).", "HSE06 single point, 4 runs (168 atoms): 432 to 620 s each on 16 vCPUs (AMD EPYC)."]}